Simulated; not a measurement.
{"formula": "Ca3Y2ScSe6", "space_group": "C2/m", "property": "optical response and colour of a metal", "method": {"name": "r²SCAN", "program": "dft", "known_error": "In our tests on 21 metals, its reflectance near 633 nm missed the measured one by 4 percentage points in the median, but by 19 to 28 in copper, TiN and AuAl₂, and in an earlier test by 38 in VN."}, "notes": ["The spectrum is that of independent particles, without local fields or spin–orbit coupling. The free electrons' damping isn't calculated, but taken as 0.1 eV. The transitions between bands are smeared by 0.1 eV, and their lifetimes, which would smooth peaks and dips, are left out.", "A reflectance is a flat surface's at normal incidence, and the colour is that of its mirror reflection in daylight. They and ε are means over polarisations. The film is free-standing and has that mean ε, and the sunlight is AM1.5G. The sphere is far smaller than the wavelength, and a value for a range is a mean over photon energy. The dip is the lowest clear local minimum from 390 to 750 nm, and its place is only rough.", "The lowest plasmon is taken as the first energy at which ε₁ rises through zero with an ε₂ under 2, or under 5 if that zero is sharp. The strongest peak of energy loss can lie far higher."], "values": {"unscreened_plasma_energy_of_free_electrons_eV": 3.92, "least_unscreened_plasma_energy_over_polarisations_eV": 3.17, "polarisation_of_plasmon_and_onset": "in the direction in which the crystal conducts best", "lowest_plasmon_eV": 1.92, "interband_onset_eV": null, "width_of_clear_window_above_plasmon_eV": 1.45, "reflectance_percent": {"450 nm": 10, "550 nm": 6, "633 nm": 16, "650 nm": 21}, "permittivity_at_633_nm": {"ε1": 0.24, "ε2": 1.8}, "dip_in_reflectance": {"wavelength_nm": 530, "reflectance_percent": 6}, "interband_ε2": {"0.5 eV": 2.7, "0.75 eV": 1.3, "1 eV": 3.4, "1.25 eV": 5.7, "1.5 eV": 2.9, "2 eV": 1.6, "3 eV": 0.68, "5 eV": 5.9}, "colour_CIELAB": {"L*": 35, "a*": 21, "b*": -5, "C*": 21}, "sunlight_absorbed_by_an_opaque_piece_percent": 57, "daylight_through_a_10_nm_film_percent": 86, "width_of_hyperbolic_range_eV": 0.09, "absorption_of_a_small_sphere_in_water_um2_per_um3": {"400 to 700 nm": 11, "700 to 1350 nm": 30}, "mean_interband_ε2_from_800_to_2500_nm": 3.5}, "structure": {"cell": {"a": 17.895, "b": 4.064, "c": 8.224, "beta": 104.28}, "sites": [["Ca", "2a", 0, 0, 0], ["Ca", "4i", 0.3327, 0, 0.6657], ["Y", "4i", 0.335, 0, 0.1693], ["Sc", "2c", 0, 0, 0.5], ["Se", "4i", 0.1621, 0, 0.5826], ["Se", "4i", 0.1677, 0, 0.0814], ["Se", "4i", 0.4999, 0, 0.7375]], "relaxed_in": "r²SCAN", "starting_structure": "a calculated one from the Alexandria database"}, "ground_state": {"method": "r²SCAN", "program": "dft", "energy_above_hull_meV_per_atom": 33, "magnetic_order": "none"}, "notes_on_the_results": {"notes": ["The free electrons' plasma energy is 3.92 eV (4.3 at 44° from a, 4.2 along b and 3.2 at 29° from c). The plasmon is given for light polarised in the direction in which the crystal conducts best. With the transitions between bands, the lowest plasmon lies at 1.92 eV, where that polarisation's ε₁ rises through zero and ε₂, with the free electrons' part, is 1.2.", "Up to 8 eV, the mean ε₂ of the transitions between bands has local peaks of 8.1 at 1.2 eV and 8.2 at 6.0 eV. For light polarised in the direction in which the crystal conducts best, the ε₂ of the transitions between bands is already over 1 at 0.3 eV, the lowest energy that is looked at, so no onset is given. But it falls under 1 higher up. Counting only energies below 5 eV, it stays there longest from 1.68 eV, and that stretch ends at 3.37 eV. It stays under 1 from the plasmon up to 3.37 eV, which is a clear window of 1.45 eV.", "At 633 nm, by axis, ε is 0.14 + 2.4i along a, 0.22 + 1.2i along b and 0.37 + 1.9i perpendicular to the ab plane. Depending on the polarisation, the reflectance runs from 12 to 23%, a contrast of 11 points.", "Between 0.5 and 5 eV, a small sphere of it in water absorbs with its most prominent peak at 1.56 eV, where its cross-section for each volume is 75 μm² per μm³ and ε is −3.2 + 1.6i for the polarisation that absorbs most. The sphere's plasmon needs ε₁ near −3.5 and a small ε₂.", "From 0.92 eV to 1.01 eV the crystal is hyperbolic: ε₁ is negative for one polarisation and positive for another, and in both larger in size than ε₂. The loss matters least at 0.96 eV, where ε is −15 + 3.3i at 50° from a and 6.5 + 4.7i at 36° from c. Its lower end is set by the positive ε₁, and just beyond it ε is 2.6 + 3.2i at 36° from c. Its upper end is set by the positive ε₁, and just beyond it ε is 9.7 + 10i at 36° from c."]}, "run_times": {"this_property": ["r²SCAN single point with independent-particle optics (12 atoms, 240 k-points, 120-point k-mesh for the optics, 192 bands, k·p interpolation between the k-points): 66 s on 16 vCPUs (AMD EPYC)."]}}